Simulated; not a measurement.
{"formula": "Ga2O3", "crystal": "β-Ga2O3", "space_group": "C2/m", "property": "how much a point defect lowers the lattice thermal conductivity", "of": {"defect": "N on O's site", "site": "4i (0.4963, 0, 0.7561)", "charge": 0, "unpaired_electrons": 1, "guest's_distance_from_that_site_in_r²SCAN_Å": 0.03, "masses_amu": {"N": 14.0, "O": 16.0}, "1e20_per_cm3_as_percent_of_the_atoms": 0.11}, "series": ["Defects on O's site in β-Ga2O3, at a charge of 0, as scatterers of heat", "N on O's site in β-Ga2O3, at each charge, as a scatterer of heat", "N on O's site in different crystals, at a charge of 0, as a scatterer of heat"], "method": {"programs": "VASP 6.6.1 for the forces, phono3py 4.13 for three-phonon scattering and the Boltzmann equation, FourPhonon 1.3 for four-phonon scattering, and our own scripts for the sum over the three lowest branches, isotope scattering (by Tamura's formula), relaxations, force constants and T-matrix", "steps": ["The defect's spin and starting structure were taken from a separate search of ours in VASP, among several structures. By that search's energies in r²SCAN, set against HSE06's band edges, this is its stable charge for Fermi levels from 1.39 to 3.03 eV above the valence-band top, in a gap of 4.2 eV.", "It was relaxed in r²SCAN in supercells of 90 and 160 sites, and from r²SCAN's structure in HSE06 and in PBEsol in 90, each at that method's own lattice constants, with its spin held. Its distances and stretching constants are given for the large supercell in r²SCAN, and for the small one in the other two. ", "In each of those, force constants were calculated for the guest and its first neighbours, and for any far-moved or spin-bearing atoms and their neighbours, by moves of ±0.02 Å, with symmetry used for equivalent atoms. In r²SCAN's small supercell that was done for the nearest 16 atoms, out to about the second neighbours, and every method takes the outer ones' part from there. HSE06 and PBEsol take the change from the small supercell to the large one from r²SCAN. Further out, to about 9 Å, the change in the force constants comes from the defect's strain and the pure crystal's third-order constants.", "Each phonon's rate of scattering is the T-matrix's, which holds to all orders for one defect in an endless crystal (after Mingo and others, 2010). It's averaged over the defect's orientations, multiplied by the concentration, and added to the phonon's other rates. A rate that is given for a frequency is a weighted mean over the phonons within about 12% of it, each scaled to it as the fourth power (or within about 20% and as the square, for the pure crystal's). So near a sharp resonance it can be far from the rate at that very frequency. Mass and bonds interfere, so their separate parts don't add up to the whole. A resonance here is a frequency at which one scattering channel's phase shift rises through an odd multiple of π/2, where that channel scatters as strongly as it can. It may be sharp or very broad, and is counted only if the shift goes on by at least 0.1π before it falls back. The shifts are found with the crystal's spectrum smoothed over about 0.2% of its highest frequency, so a resonance that needs a sharper feature of that spectrum, such as a flat band's edge, isn't counted. In 200 tests on coarser grids of frequencies and wavevectors, 96% gave the same result within 3%. In the others the lowest resonance moved by up to 60%, or was found on only one grid.", "The pure crystal was relaxed in each method, at 0 K and with no thermal expansion. HSE06's was relaxed in r²SCAN with the hybrid's change in the forces and stress added, as found in a supercell of 90 atoms.", "Its harmonic force constants come from moving each atom by ±0.02 Å, in r²SCAN in a supercell of 160 atoms. HSE06's and PBEsol's are those, plus the method's own difference from r²SCAN in 90 atoms. Each supercell has one k-point, away from Γ, and a cutoff of 420 eV. The dipoles' long-range part has VASP's Born charges in PBEsol, and the electronic permittivity in r²SCAN from our DFT code. It's multiplied by 1.05 in HSE06 and 0.91 in PBEsol, as fitted to their distant force constants.", "Its third- and fourth-order constants were fitted to the forces in small, randomly shaken supercells, in r²SCAN and in PBEsol. HSE06 has no fit of its own. It takes r²SCAN's, with the third order multiplied by 0.99, the ratio of the two methods' cubic forces in one shaken supercell.", "The conductivity is the lattice's alone, with three-phonon, four-phonon and natural isotope scattering, and is a mean over directions unless one is named. Relaxation times were summed over a mesh of 2,990 wavevectors, except in the three lowest branches, which our own script summed over 6,000 distinct ones that crowd towards Γ. There the three- and four-phonon rates are interpolated, with the three-phonon ones near Γ calculated on meshes two and four times as fine. For longer waves than were calculated, both are taken to fall as the square of the frequency. What the full solution of the Boltzmann equation adds to the relaxation times' result was taken from a mesh of 126 wavevectors, and the tunnelling between branches was added."], "known_error": "This method missed our pass mark against measurements at 300 K. For 11 impurities that give few free carriers, r²SCAN's added thermal resistivity is typically off by a factor of 1.6, either way, where the mark was 1.5. The worst three are off by 2.5 to 3, and the conductivity itself typically by 22%. Of 21 pairs of their samples that differ clearly, 15 are in the right order. A twelfth impurity gave no result. No oxide is in that check. The change in the force constants is cut off beyond the nearest atoms, in every method alike. Against r²SCAN's own forces for a frozen sound wave, on ten dopants, that put the bonds' part of the scattering off by about 10% in the middle of the acoustic band, and by a typical factor of 1.5 (2.7 at worst) at the lowest frequencies tested, either way. Against published calculations of 12 defects, r²SCAN's added resistivity is within 40% for nine. For three shallow dopants it's about two to four times smaller than theirs, which we haven't explained."}, "results": {"r²SCAN": {"mean_conductivity_at_300_K_W_per_m_K": {"pure": 19.0, "1e17 per cm³": 19.0, "1e18 per cm³": 19.0, "1e19 per cm³": 19.0, "1e20 per cm³": 18.6, "1e21 per cm³": 16.6}, "defects_per_cm3_that_lower_it_by": {"a tenth": 7.2e+20, "half": "over 1e21"}, "with_1e20_defects_per_cm3": {"fall_at_300_K_percent": 2.0, "added_thermal_resistivity_at_300_K_m_K_per_kW": 1.1, "conductivity_at_300_K_with_part_of_the_scattering_W_per_m_K": {"the change of mass alone": 19.0, "the change of the bonds alone": 18.6}, "other_conductivities_W_per_m_K": {"along a, at 300 K": {"pure": 14.1, "with_defects": 13.9}, "along b, at 300 K": {"pure": 24.5, "with_defects": 23.9}, "across a and b, at 300 K": {"pure": 18.6, "with_defects": 18.1}, "at 200 K": {"pure": 32.5, "with_defects": 31.4}, "at 400 K": {"pure": 13.6, "with_defects": 13.4}, "at 600 K": {"pure": 8.71, "with_defects": 8.64}, "with boundaries that limit free paths to 20 nm, at 300 K": {"pure": 6.17, "with_defects": 6.01}, "with boundaries that limit free paths to 100 nm, at 300 K": {"pure": 10.2, "with_defects": 9.91}, "with boundaries that limit free paths to 1000 nm, at 300 K": {"pure": 15.0, "with_defects": 14.6}}, "below_which_half_of_the_heat_is_carried_by_relaxation_times_at_300_K": {"frequency_THz": {"pure": 2.3}, "free_path_nm": {"pure": 79}}, "mean_scattering_rates_of_phonons_at_300_K_per_ns": {"1 THz": {"by_the_defects": 0.024, "by_their_mass_alone": 6e-05, "by_their_bonds_alone": 0.024, "in_the_pure_crystal": 16}, "1.5 THz": {"by_the_defects": 0.095, "by_their_mass_alone": 0.00029, "by_their_bonds_alone": 0.095, "in_the_pure_crystal": 36}, "2 THz": {"by_the_defects": 0.32, "by_their_mass_alone": 0.001, "by_their_bonds_alone": 0.32, "in_the_pure_crystal": 63}, "3 THz": {"by_the_defects": 1.3, "by_their_mass_alone": 0.005, "by_their_bonds_alone": 1.3, "in_the_pure_crystal": 130}, "4 THz": {"by_the_defects": 6.7, "by_their_mass_alone": 0.019, "by_their_bonds_alone": 6.8, "in_the_pure_crystal": 210}, "6 THz": {"by_the_defects": 22, "by_their_mass_alone": 0.91, "by_their_bonds_alone": 22, "in_the_pure_crystal": 320}}}, "lowest_resonance": "none up to 7.8 THz, below which over 90% of the pure crystal's heat is carried", "the_guest's_neighbours": [{"to": "2 Ga", "distance_Å": 1.88, "stretching_constant_eV_per_Å2": 13.6}, {"to": "1 Ga", "distance_Å": 1.95, "stretching_constant_eV_per_Å2": 9.0}], "O's_neighbours_in_the_pure_crystal": [{"to": "2 Ga", "distance_Å": 1.84, "stretching_constant_eV_per_Å2": 13.1}, {"to": "1 Ga", "distance_Å": 1.94, "stretching_constant_eV_per_Å2": 6.0}], "principal_stiffnesses_against_moving_that_atom_alone_eV_per_Å2": {"N": [6.0, 24.4, 25.4], "O in the pure crystal": [5.3, 22.5, 25.8]}}, "HSE06": {"mean_conductivity_at_300_K_W_per_m_K": {"pure": 16.4, "1e17 per cm³": 16.4, "1e18 per cm³": 16.4, "1e19 per cm³": 16.4, "1e20 per cm³": 16.2, "1e21 per cm³": 14.7}, "defects_per_cm3_that_lower_it_by": {"a tenth": 9.3e+20, "half": "over 1e21"}, "with_1e20_defects_per_cm3": {"fall_at_300_K_percent": 1.6, "added_thermal_resistivity_at_300_K_m_K_per_kW": 0.99, "conductivity_at_300_K_with_part_of_the_scattering_W_per_m_K": {"the change of mass alone": 16.4, "the change of the bonds alone": 16.2}, "other_conductivities_W_per_m_K": {"along a, at 300 K": {"pure": 12.1, "with_defects": 12.0}, "along b, at 300 K": {"pure": 20.9, "with_defects": 20.5}, "across a and b, at 300 K": {"pure": 16.3, "with_defects": 16.0}, "at 200 K": {"pure": 27.7, "with_defects": 27.0}, "at 400 K": {"pure": 11.8, "with_defects": 11.7}, "at 600 K": {"pure": 7.61, "with_defects": 7.56}, "with boundaries that limit free paths to 20 nm, at 300 K": {"pure": 5.65, "with_defects": 5.54}, "with boundaries that limit free paths to 100 nm, at 300 K": {"pure": 9.04, "with_defects": 8.85}, "with boundaries that limit free paths to 1000 nm, at 300 K": {"pure": 13.1, "with_defects": 12.8}}, "below_which_half_of_the_heat_is_carried_by_relaxation_times_at_300_K": {"frequency_THz": {"pure": 2.2}, "free_path_nm": {"pure": 74}}, "mean_scattering_rates_of_phonons_at_300_K_per_ns": {"1 THz": {"by_the_defects": 0.021, "by_their_mass_alone": 5.9e-05, "by_their_bonds_alone": 0.021, "in_the_pure_crystal": 21}, "1.5 THz": {"by_the_defects": 0.086, "by_their_mass_alone": 0.00029, "by_their_bonds_alone": 0.087, "in_the_pure_crystal": 47}, "2 THz": {"by_the_defects": 0.3, "by_their_mass_alone": 0.001, "by_their_bonds_alone": 0.3, "in_the_pure_crystal": 82}, "3 THz": {"by_the_defects": 1.3, "by_their_mass_alone": 0.0042, "by_their_bonds_alone": 1.3, "in_the_pure_crystal": 160}, "4 THz": {"by_the_defects": 6.1, "by_their_mass_alone": 0.015, "by_their_bonds_alone": 6.1, "in_the_pure_crystal": 280}, "6 THz": {"by_the_defects": 18, "by_their_mass_alone": 0.33, "by_their_bonds_alone": 18, "in_the_pure_crystal": 380}}}, "lowest_resonance": "none up to 7.9 THz, below which over 90% of the pure crystal's heat is carried", "the_guest's_neighbours": [{"to": "2 Ga", "distance_Å": 1.88, "stretching_constant_eV_per_Å2": 13.4}, {"to": "1 Ga", "distance_Å": 1.96, "stretching_constant_eV_per_Å2": 8.4}], "O's_neighbours_in_the_pure_crystal": [{"to": "2 Ga", "distance_Å": 1.84, "stretching_constant_eV_per_Å2": 12.7}, {"to": "1 Ga", "distance_Å": 1.94, "stretching_constant_eV_per_Å2": 5.4}], "principal_stiffnesses_against_moving_that_atom_alone_eV_per_Å2": {"N": [6.3, 24.1, 25.5], "O in the pure crystal": [5.7, 21.9, 26.0]}}, "PBEsol": {"mean_conductivity_at_300_K_W_per_m_K": {"pure": 17.2, "1e17 per cm³": 17.2, "1e18 per cm³": 17.2, "1e19 per cm³": 17.2, "1e20 per cm³": 16.7, "1e21 per cm³": 14.5}, "defects_per_cm3_that_lower_it_by": {"a tenth": 5.1e+20, "half": "over 1e21"}, "with_1e20_defects_per_cm3": {"fall_at_300_K_percent": 2.7, "added_thermal_resistivity_at_300_K_m_K_per_kW": 1.6, "conductivity_at_300_K_with_part_of_the_scattering_W_per_m_K": {"the change of mass alone": 17.2, "the change of the bonds alone": 16.8}, "other_conductivities_W_per_m_K": {"along a, at 300 K": {"pure": 12.5, "with_defects": 12.2}, "along b, at 300 K": {"pure": 22.4, "with_defects": 21.8}, "across a and b, at 300 K": {"pure": 16.8, "with_defects": 16.2}, "at 200 K": {"pure": 29.1, "with_defects": 27.8}, "at 400 K": {"pure": 12.3, "with_defects": 12.1}, "at 600 K": {"pure": 7.93, "with_defects": 7.84}, "with boundaries that limit free paths to 20 nm, at 300 K": {"pure": 5.83, "with_defects": 5.64}, "with boundaries that limit free paths to 100 nm, at 300 K": {"pure": 9.48, "with_defects": 9.15}, "with boundaries that limit free paths to 1000 nm, at 300 K": {"pure": 13.8, "with_defects": 13.3}}, "below_which_half_of_the_heat_is_carried_by_relaxation_times_at_300_K": {"frequency_THz": {"pure": 2.2}, "free_path_nm": {"pure": 72}}, "mean_scattering_rates_of_phonons_at_300_K_per_ns": {"1 THz": {"by_the_defects": 0.042, "by_their_mass_alone": 6.8e-05, "by_their_bonds_alone": 0.042, "in_the_pure_crystal": 18}, "1.5 THz": {"by_the_defects": 0.17, "by_their_mass_alone": 0.00033, "by_their_bonds_alone": 0.17, "in_the_pure_crystal": 40}, "2 THz": {"by_the_defects": 0.7, "by_their_mass_alone": 0.0012, "by_their_bonds_alone": 0.71, "in_the_pure_crystal": 70}, "3 THz": {"by_the_defects": 2.2, "by_their_mass_alone": 0.0074, "by_their_bonds_alone": 2.2, "in_the_pure_crystal": 140}, "4 THz": {"by_the_defects": 14, "by_their_mass_alone": 0.021, "by_their_bonds_alone": 15, "in_the_pure_crystal": 230}, "6 THz": {"by_the_defects": 34, "by_their_mass_alone": 1.5, "by_their_bonds_alone": 33, "in_the_pure_crystal": 350}}}, "lowest_resonance": "none up to 7.5 THz, below which over 90% of the pure crystal's heat is carried", "the_guest's_neighbours": [{"to": "2 Ga", "distance_Å": 1.87, "stretching_constant_eV_per_Å2": 13.2}, {"to": "1 Ga", "distance_Å": 1.94, "stretching_constant_eV_per_Å2": 9.0}], "O's_neighbours_in_the_pure_crystal": [{"to": "2 Ga", "distance_Å": 1.84, "stretching_constant_eV_per_Å2": 12.2}, {"to": "1 Ga", "distance_Å": 1.94, "stretching_constant_eV_per_Å2": 5.6}], "principal_stiffnesses_against_moving_that_atom_alone_eV_per_Å2": {"N": [4.8, 23.7, 24.4], "O in the pure crystal": [4.6, 20.7, 24.1]}}}, "agreement": "At 300 K, 1e20 of these defects per cm³ lower the mean conductivity by 2% in r²SCAN, 1.6% in HSE06 and 2.7% in PBEsol. So the methods roughly agree on the added resistivity, whose largest value is 1.61 times the smallest. Beside that of the O that it replaces, the guest's mean stiffness is 4% higher in r²SCAN, 5% higher in HSE06 and 7% higher in PBEsol. In every method the change of the bonds alone scatters more than that of mass. None of them has a resonance in the range that was searched.", "structure": {"host": {"cell_in_Å": {"r²SCAN": {"a": 12.276, "b": 3.047, "c": 5.822, "β": 103.8}, "HSE06": {"a": 12.285, "b": 3.042, "c": 5.807, "β": 103.736}, "PBEsol": {"a": 12.273, "b": 3.049, "c": 5.811, "β": 103.733}}, "sites_in_r²SCAN": [["Ga", "4i", 0.0907, 0.0, 0.295], ["Ga", "4i", 0.3412, 0.0, 0.1853], ["O", "4i", 0.1647, 0.0, 0.6094], ["O", "4i", 0.1733, 0.0, 0.0629], ["O", "4i", 0.4963, 0.0, 0.7561]], "starting_structure": "a measured one from the Crystallography Open Database"}, "the_guest's_place_in_r²SCAN_as_fractions_of_the_cell": [0.499, 0.0, 0.76], "nearby_atoms_in_r²SCAN_in_Å_from_the_guest_with_x_along_a_and_y_in_the_plane_of_a_and_b": [["N", 0.0, 0.0, 0.0], ["Ga", -1.03, -1.54, -0.31], ["Ga", -1.03, 1.54, -0.31], ["Ga", 1.93, 0.0, 0.31], ["O", -0.58, 0.0, 2.63], ["O", 2.29, -1.54, -0.85], ["O", 2.29, 1.54, -0.85], ["O", 1.75, -1.55, 1.73], ["O", 1.75, 1.55, 1.73], ["O", 0.77, 0.0, -2.84], ["O", -1.51, -1.53, -2.09], ["O", -2.37, -1.54, 1.0], ["O", -1.51, 1.53, -2.09], ["O", -2.37, 1.54, 1.0], ["O", -0.02, 3.07, -0.03], ["O", -0.02, -3.07, -0.03], ["Ga", 0.39, -1.53, 3.01], ["Ga", 0.39, 1.53, 3.01]]}, "notes": {"on all the methods": ["These values are for this defect alone, spread at random, with no clusters or precipitates. The higher concentrations may be far more than the crystal can dissolve.", "Scattering by the defect's spin, or by its hopping between equivalent distortions, is left out.", "Spin–orbit coupling is left out.", "In r²SCAN, the added resistivity at 1e20 per cm³ changes by 3% without the finest mesh of wavevectors, by relaxation times, and by 9.1% if the second neighbours' own force constants come from the strain alone.", "One of the pure crystal's shear moduli can be found from its long waves in two ways, which elasticity requires to agree. As speeds of sound, they differ by 8% in r²SCAN, probably from errors in the supercell's most distant force constants. ", "The pure crystal's own force constants and scattering rates were calculated once beforehand, in 1,291 core-hours, which the runs below leave out."]}, "run_times": ["r²SCAN relaxation in VASP, 2 runs (90 to 160 atoms): 1,021 to 2,352 s each on 32 vCPUs (AMD EPYC, Intel Xeon).", "r²SCAN force constants in VASP, 8 runs (90 to 160 atoms): 1,485 to 5,444 s each on 32 vCPUs (AMD EPYC, Intel Xeon).", "the change in the force constants, and the supercell's stability, 4 runs: 1 to 2 s each on 4 vCPUs (AMD EPYC, Intel Xeon).", "the T-matrix, and the Boltzmann equation in phono3py, 3 runs: 110 to 146 s each on 16 vCPUs (AMD EPYC, Intel Xeon).", "the scattering's phase shifts, for any resonances, 3 runs: 66 to 78 s each on 16 vCPUs (AMD EPYC, Intel Xeon).", "HSE06 relaxation in VASP (90 atoms): 2,125 s on 32 vCPUs (AMD EPYC).", "HSE06 single point, with the orbitals' phases, in VASP (90 atoms): 1,426 s on 32 vCPUs (Intel Xeon).", "HSE06 force constants in VASP, 3 runs (90 atoms): 5,049 to 8,122 s each on 32 vCPUs (AMD EPYC, Intel Xeon).", "PBEsol relaxation in VASP (90 atoms): 747 s on 16 vCPUs (AMD EPYC).", "PBEsol force constants in VASP (90 atoms): 2,975 s on 16 vCPUs (AMD EPYC)."]}